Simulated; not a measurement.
{"formula": "Cu7Te4", "space_group": "P-3m1", "property": "relaxed structure and formation energy", "method": {"name": "r²SCAN", "program": "dft", "known_error": "On compounds other than oxides and halides in our tests, it missed measured formation enthalpies by 0.06 eV per atom and volumes by 1.6% on average. Its competing phases and elements may have used any of our builds. Put on one zero, their energies agreed within 0.13 meV per atom in nine of ten, but about one magnetic run in fifty ended in another state."}, "notes": ["A learned potential took the relaxation's first steps, and DFT finished it. No distortion of lower symmetry was looked for, except any that an order of spins or orbitals brings, so the crystal may be unstable against one.", "The values with spin–orbit coupling rest on a further run, with no atom moved. All the others leave it out.", "The hull is built from a list of measured and predicted phases of these elements, in the same method. Most of those were relaxed by a learned potential and then loosely by DFT, which in a few left the potential's cell as it was.", "In our tests the cohesive energies of 22 transition metals missed by 0.4 eV per atom on average, and a compound carries its elements' errors in proportion.", "The states at the Fermi level are averaged over about 0.1 eV.", "A label such as Cu1 counts that element's sites, in the structure's order.", "The formation energy is relative to fcc Cu and trigonal Te."], "values": {"formation_energy_eV_per_atom": -0.081, "energy_above_hull_meV_per_atom": 0, "cohesive_energy_eV_per_atom": 3.38, "band_gap_eV": 0.0, "states_at_fermi_level_per_eV_per_atom": 0.27, "unenhanced_sommerfeld_coefficient_mJ_per_K2_per_mol_of_atoms": 0.64, "density_g_per_cm3": 7.31, "volume_Å3_per_atom": 19.72, "magnetic_order": "none", "formation_energy_with_spin_orbit_eV_per_atom": -0.075, "band_gap_with_spin_orbit_eV": 0.0, "states_at_fermi_level_with_spin_orbit_per_eV_per_atom": 0.25, "dimensions_of_bonding": 3, "is_polar": false, "nearest_neighbours_Å": {"Cu–Cu": 2.52, "Cu–Te": 2.56}, "neighbours": {"Cu1": "3 Cu at 2.59 Å and 4 Te (3 at 2.66 and 1 at 2.74 Å) [CuTe₄ tetrahedron, angles 102 to 116°]", "Cu2": "6 Cu (2 at 2.55, 2 at 2.70 and 2 at 2.86 Å) and 4 Te (1 at 2.61, 1 at 2.69 and 2 at 2.81 Å)", "Cu3": "6 Cu at 2.52 to 2.86 Å and 3 Te (2 at 2.56 and 1 at 2.68 Å)", "Te1": "7 Cu (3 at 2.68, 3 at 2.69 and 1 at 2.74 Å)", "Te2": "6 Cu at 2.56 to 2.81 Å"}, "lowest_mixture_of_other_formulas": [{"formula": "Cu4Te3", "space_group": "Pnnm", "share_of_atoms": 0.849, "formation_energy_eV_per_atom": -0.08, "structure_is_by_analogy": true}, {"formula": "Cu", "share_of_atoms": 0.151}], "energy_above_that_mixture_meV_per_atom": -13}, "measured": ["Measured on Cu7Te4 (P3m1): volume 19.49 Å³/atom (diffraction)."], "structure": {"cell": {"a": 8.283, "c": 7.301}, "sites": [["Cu", "2d", "1/3", "2/3", 0.1413], ["Cu", "6i", 0.1735, 0.8265, 0.5721], ["Cu", "6i", 0.4865, 0.5135, 0.3296], ["Te", "2d", "1/3", "2/3", 0.7654], ["Te", "6i", 0.152, 0.848, 0.2172]], "relaxed_in": "r²SCAN", "before_relaxation": {"source": "a calculated one from the Open Quantum Materials Database", "space_group": "P-3m1", "cell": {"a": 8.302, "c": 7.231}, "sites": [["Cu", "2d", "1/3", "2/3", 0.1278], ["Cu", "6i", 0.1732, 0.8268, 0.57], ["Cu", "6i", 0.4829, 0.5171, 0.3281], ["Te", "2d", "1/3", "2/3", 0.7597], ["Te", "6i", 0.1498, 0.8502, 0.2083]]}}, "notes_on_the_results": {"notes": ["Through its 4 Te, Cu1 shares edges with 3 Cu, and corners with 15 Cu (Cu–Te–Cu 95 to 122°). Through its 4 Te, Cu2 shares edges with 4 Cu, and corners with 13 Cu (Cu–Te–Cu 67 to 133°). Through its 3 Te, Cu3 shares edges with 3 Cu, and corners with 10 Cu (Cu–Te–Cu 67 to 133°).", "Learned potentials relaxed some other structures of this formula and put them higher, and DFT didn't calculate them, so one may still be lower. The nearest are in space groups Imma and P3m1, and are estimated to lie about 45 and 150 meV per atom higher.", "The relaxed crystal is itself among the listed phases, one from OQMD.", "No lower state came from starting with parallel spins."]}, "run_times": {"relaxation_and_ground_state": ["The learned potential PET-MAD, first guess at the structure, which DFT may not use (22 atoms): 15 s on 4 vCPUs (AMD EPYC).", "r²SCAN single point, 2 runs (22 atoms): 23 s (5×5×5 k-mesh, light settings) and 37 s (36 k-points, spin-polarised) on 4 vCPUs (Intel Xeon).", "r²SCAN single point, 3 runs (22 atoms): from 18 s to 33 s (both of those: 5×5×5 k-mesh, spin-polarised, light settings) on 16 vCPUs (Intel Xeon), summing to 70 s.", "r²SCAN relaxation (22 atoms, 5×5×5 k-mesh, 5 steps): 17 s on 16 vCPUs (Intel Xeon).", "r²SCAN single point with band energies (22 atoms, 150 k-points, bands at 93 k-points): 34 s on 16 vCPUs (Intel Xeon).", "r²SCAN single point with density of states (22 atoms, 48 k-points, 384-point k-mesh for the density of states): 22 s on 16 vCPUs (Intel Xeon).", "r²SCAN+SOC single point with density of states (22 atoms, 48 k-points, 384-point k-mesh for the density of states): 91 s on 16 vCPUs (Intel Xeon).", "Together these used 67 vCPU-minutes."]}}